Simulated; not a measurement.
{"formula": "CdAlAsSe", "space_group": "R3m", "property": "point defect", "of": {"defect": "As vacancy"}, "method": {"name": "HSE06 supercell at one k-point, with the atoms held where r²SCAN+rVV10 left them after a search in PBEsol, and corrected for its size", "program": "VASP 6.6.1, with our DFT code for the band gap and the permittivities, and pydefect 0.10.1 for the correction", "known_error": "Seven anion vacancies' levels were 0.5 eV from measured ones on average."}, "notes": ["Charges from +3 to −3 were calculated, in a supercell of 48 atoms whose images lie 11.0 Å apart. There, at one mean-value k-point, away from Γ, VASP relaxed 22 defect structures with PBEsol, and then, with r²SCAN+rVV10, the best at each charge that the defect held. A relaxation stops, often at its first step in the second functional, once it is predicted to gain under 4 meV more in the first or 8 meV in the second, and that gain is counted. One that runs out of steps may have up to 50 meV left. The size correction (after Kumagai and Oba) uses a static permittivity of 10.0 to 10.5 by axis.", "The remaining notes are on the crystal's structure and ground state.", "The gap in r²SCAN+rVV10 is typically 20 to 30% too narrow, by our tests."], "caution": "Some of these results are doubtful; see the notes after them.", "structure": {"cell": {"a": 4.104, "c": 20.663}, "sites": [["Cd", "3a", 0, 0, 0], ["Al", "3a", 0, 0, 0.4935], ["As", "3a", 0, 0, 0.1254], ["Se", "3a", 0, 0, 0.6105]], "relaxed_in": "r²SCAN+rVV10", "starting_structure": "a calculated one, made by putting other elements into a structure from the Materials Project or the Crystallography Open Database and relaxing it with the learned potential PET-OMat"}, "values": {"host_band_gap_eV": 2.01, "stable_charges": [3, 1, 0, -1, -2], "further_charges_may_be_stable": true, "transition_levels": [{"charges": "+3/+1", "above_valence_band_eV": 0.53, "below_conduction_band_eV": 1.48}, {"charges": "+1/0", "above_valence_band_eV": 1.25, "below_conduction_band_eV": 0.76}, {"charges": "0/-1", "above_valence_band_eV": 1.5, "below_conduction_band_eV": 0.51}, {"charges": "-1/-2", "above_valence_band_eV": 1.82, "below_conduction_band_eV": 0.19}]}, "ground_state": {"method": "r²SCAN+rVV10", "program": "our DFT code", "energy_above_hull_meV_per_atom": 11, "magnetic_order": "none"}, "notes_on_the_results": {"notes": ["VASP then ran HSE06 on seven of the defect's structures and on the perfect cell, with the atoms held. Those are the states that were stable in r²SCAN or might become so, and the hybrid hasn't tested any other charge. The valence-band top is the perfect cell's highest level, moved by r²SCAN's step from its k-point to the true top, and the gap of 2.0 eV is HSE06's by our DFT code.", "As the Fermi level rises through the gap, the defect's charge goes from +3 to +1, then 0, then −1, then −2. (+3/+1) lies 0.53 eV above the valence-band top and 1.48 eV below the conduction-band bottom. It takes more than one electron at once (negative U), and there the charge +2 lies 0.39 eV higher. (+1/0) lies 1.25 eV above the valence-band top and 0.76 eV below the conduction-band bottom. (0/−1) lies 1.50 eV above the valence-band top and 0.51 eV below the conduction-band bottom. (−1/−2) lies 1.82 eV above the valence-band top and 0.19 eV below the conduction-band bottom.", "Counting from the valence-band top, the study from r²SCAN+rVV10's energies, in the same gap, has (+3/+1) at 0.35 eV; (+1/0) at 1.13 eV; (0/−1) at 1.46 eV; (−1/−2) at 1.75 eV.", "At a charge of +3, its 3 nearest Al (at first 2.48 Å away) move about 0.65 Å outwards, and its nearest Cd (at first 2.59 Å away) moves about 0.8 Å outwards. At a charge of +1, one Cd atom nearby moves 1.0 Å towards the site, and then has 3 Se at 2.82 to 3.09 Å and 1 Al at 2.86 Å. At a charge of 0, with one unpaired electron and 57% of the atoms' spin on two Al and one Cd, one Cd atom nearby moves 1.5 Å towards the site, and then has 2 Al at 2.87 Å and 3 Se at 3.08 to 3.37 Å. At a charge of −1, one Cd atom nearby moves 2.2 Å, into the empty site, and then has 3 Al at 2.60 to 2.97 Å. At a charge of −2, with one unpaired electron and 46% of the atoms' spin on one Al and one Cd, one Cd atom nearby moves 2.3 Å, into the empty site, and then has 3 Al at 2.58 to 2.69 Å.", "That near the conduction-band bottom, and at so high a charge, (−1/−2) may not lie in the gap at all, given the error of the correction for the cell's size.", "At a charge of −1 and −2 it has in effect become Cd on As's site beside a vacancy of Cd. No barrier to that change was calculated, so a plain vacancy may persist, with other levels. Only the nearest neighbours are listed, so longer bonds may be left out.", "The study in r²SCAN has these doubts, which the hybrid hasn't tested. With the Fermi level at the valence-band top, Se on As's site and a distant vacancy of Se together cost 1.7 eV less, so there this vacancy may turn into such a pair."]}, "run_times": {"this_property": ["Our DFT code, r²SCAN single point, 2 runs (4 atoms): 6 s (108 k-points) and 7 s (400 k-points) on 4 vCPUs (Intel Xeon 6975P-C).", "Our DFT code, r²SCAN single point with band energies, 3 runs (4 atoms): from 4 s (108 k-points, bands at 3 k-points) to 10 s (108 k-points, bands at 68 k-points) on 4 vCPUs, summing to 21 s.", "Our DFT code, HSE06 single point (4 atoms, 108 k-points): 13 s on 16 vCPUs (AMD EPYC).", "Our DFT code, r²SCAN DFPT Γ-point phonons, permittivity and Born charges with their ground state (4 atoms, 196 k-points, 9×9×9 k-mesh for the density and further k-points of its own for the field's response): 78 s on 4 vCPUs (AMD EPYC).", "pydefect, finite-size charge corrections, 31 runs: 2 to 3 s each on 4 vCPUs, summing to 72 s.", "Its runs, timed or not, include those on the perfect crystal, and the semilocal search for the defect's structures."]}}